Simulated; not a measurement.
{"formula": "Gd3Ga5O12", "space_group": "Ia-3d", "property": "the band gap in LAK, TASK, mTASK or HLE17, semilocal stand-ins for a hybrid", "method": {"name": "a meta-GGA made for gaps, starting from the crystal as relaxed in r²SCAN", "program": "VASP 6.6.1", "settings": {"functional": "LAK"}, "run_in": "LAK", "in_general": "Each meta-GGA is self-consistent on the ground state's structure and magnetic order, without spin–orbit coupling. Against measured gaps, our mean signed errors for s–p semiconductors and for insulators over 4.5 eV were: TASK +0.1 and −0.5 eV, mTASK +0.4 and +0.5, LAK −0.2 and −2.4, HLE17 −0.3 and −1.7, and r²SCAN −0.6 and −2.5. All were low for oxides with empty d shells, and TASK averaged −0.7 in oxides and fluorides. VASP gives the levels, and our own scripts find the band edges. Any check in GPAW calls Libxc through a wrapper of our own for LAK and HLE17, and makes some of its PAW files afresh.", "caveats": ["In an insulator, potentials of this kind put the f levels of Gd too near the Fermi level. So a real gap that involves them usually comes out too small, and is often missing where the shell holds electrons."]}, "notes": ["In an insulator, potentials of this kind put the f levels of Gd too near the Fermi level. So a real gap that involves them usually comes out too small, and is often missing where the shell holds electrons."], "values": {"band_gap_in_LAK_in_eV": 4.31, "excess_of_the_least_direct_gap_over_the_band_gap_in_LAK_in_eV": 0}, "structure": {"cell": {"a": 12.376}, "sites": [["Gd", "24c", 0.125, 0, 0.25], ["Ga", "16a", 0, 0, 0], ["Ga", "24d", 0.375, 0, 0.25], ["O", "96h", 0.0287, 0.0539, 0.6493]], "relaxed_in": "r²SCAN", "starting_structure": "a measured one from the Crystallography Open Database"}, "notes_on_the_results": {"notes": ["Band gap in LAK, by VASP, on the structure and in the magnetic order that r²SCAN gave: 4.31 eV, direct, at Γ.", "Band gap in r²SCAN itself, by our DFT code in the ground state: 4.05 eV, direct, at Γ.", "Moments within atomic spheres in LAK: Gd 6.93 μB (r²SCAN has 6.88)."]}, "run_times": {"this_calculation": ["VASP, LAK ground state and band-edge search, including its r²SCAN start (80 atoms, 3×3×3 k-mesh, spin-polarised): 2.8 h on 60 vCPUs (AMD EPYC)."]}}